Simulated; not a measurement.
{"formula": "Cs2NaTlF6", "space_group": "Fm-3m", "property": "electric field gradients and quadrupole couplings", "method": {"name": "r²SCAN", "program": "dft", "known_error": "In our tests on 74 crystals, 83 quadrupole couplings of various elements lay typically 10% from the measured ones, and within 25% four times in five, though small ones can be far off."}, "notes": ["The gradients are for atoms at rest. Vzz is the tensor's principal value of largest size.", "Spin–orbit coupling is left out, which can move the gradients at and beside Tl. In our tests it moved some heavy elements' by next to nothing, and Bi's in Bi₂Se₃ by over half.", "The remaining notes are on the crystal's structure and ground state.", "The gap of a halide in r²SCAN is typically 25 to 35% too narrow, by our tests."], "values": {"sites": {"Cs": {"Vzz_1e21_V_per_m2": 0.0}, "Na": {"Vzz_1e21_V_per_m2": 0.0}, "Tl": {"Vzz_1e21_V_per_m2": 0.0}, "F": {"Vzz_1e21_V_per_m2": 9.75, "asymmetry": 0.0, "Vzz_axis": "along ⟨100⟩ (along its bonds to Na and Tl)"}}}, "structure": {"cell": {"a": 8.99}, "sites": [["Cs", "8c", 0.25, 0.25, 0.25], ["Na", "4a", 0, 0, 0], ["Tl", "4b", 0.5, 0.5, 0.5], ["F", "24e", 0.2576, 0, 0]], "relaxed_in": "r²SCAN", "starting_structure": "a calculated one from the Materials Project"}, "ground_state": {"method": "r²SCAN", "program": "dft", "energy_above_hull_meV_per_atom": 0, "magnetic_order": "none"}, "notes_on_the_results": {"notes": ["Among the atoms of F, Vzz lies along 3 different directions.", "By Löwdin's projections, F's p orbital along the axis of Vzz holds 1.79 electrons, and the two across it 1.91 each on average. These counts move charge from anions to cations, so they compare only between sites with like neighbours, and to about 0.03 electron. In our tests an imbalance of under 0.2 electron followed the gradient poorly."]}, "run_times": {"this_property": ["r²SCAN single point with electric field gradients (10 atoms, 6×6×6 k-mesh): 5 s on 4 vCPUs (AMD EPYC).", "r²SCAN single point (10 atoms, 6×6×6 k-mesh): 5 s on 4 vCPUs (AMD EPYC).", "Together these used 40 vCPU-seconds."]}}